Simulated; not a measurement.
{"formula": "Ta2WSeS5", "space_group": "Cm", "property": "orbital make-up of the electronic states", "method": {"name": "r²SCAN+rVV10, with Löwdin's projections of the states", "program": "our DFT code", "known_error": "In our tests on 61 crystals, our DFT code and VASP agreed within 0.05 eV on a centre and 1 point on a share nine times in ten, but another choice of orbitals often changes a share by 10 to 60% of itself, and typically moves a centre by 0.1 eV, or by 0.3 for an early metal's d and 0.7 for a metal's p."}, "notes": ["Our DFT code projects the states on free atoms' orbitals, made orthogonal by Löwdin's method, and our own script averages over energy, so counts and shares are approximate.", "A shell's centre is the mean energy of the middle 80% of its filled states, over all its element's atoms, and its marks are the means around their 10% and 90% points. Its count includes its share of the bonds, so a formally empty shell has one too.", "Energies are from the Fermi level, and states are counted down to −17 eV. A shell may have gaps between its marks, so its centre is a mean and needn't be a level. Weight in a distant band can pull a mark far out, and the centre too.", "Densities of states are of both spins, and are converged to about 5%, except beside narrow peaks and in dips. Those at the Fermi level are averaged over about 0.1 eV, so beside a steep edge they take in its tail.", "The rest of the states lies in shells that aren't named, such as most elements' outer s, or in no orbital, as between the atoms. Most metals' empty p shells aren't projected on, so their neighbours' counts and shares take in part of that weight.", "These states are calculated without spin–orbit coupling, which would split Se 4p, Ta 5d and W 5d."], "structure": {"cell": {"a": 5.721, "b": 9.886, "c": 6.462, "beta": 107.01}, "sites": [["Ta", "4b", 0, 0.1676, 0], ["W", "2a", 0.4915, 0, 0.001], ["Se", "2a", 0.9145, 0, 0.2769], ["S", "2a", 0.7423, 0, 0.7576], ["S", "4b", 0.2508, 0.1643, 0.7501], ["S", "4b", 0.4155, 0.1643, 0.2505]], "relaxed_in": "r²SCAN+rVV10", "starting_structure": "a calculated one, made by putting other elements into a structure from the Materials Project or the Crystallography Open Database and relaxing it with the learned potential PET-OMat"}, "values": {"filled_shells": {"Ta 5d": {"electrons_per_atom": 3.9, "centre_eV": null, "lower_mark_eV": null, "upper_mark_eV": -0.3}, "W 5d": {"electrons_per_atom": 4.8, "centre_eV": -3.15, "lower_mark_eV": null, "upper_mark_eV": -0.3}, "Se 4p": {"electrons_per_atom": 4.3, "centre_eV": -2.84, "lower_mark_eV": -5.4, "upper_mark_eV": -1.1}, "S 3p": {"electrons_per_atom": 4.4, "centre_eV": -3.35, "lower_mark_eV": -5.6, "upper_mark_eV": -1.3}}, "states_at_the_fermi_level_per_eV_per_atom": 0.52, "mean_states_per_eV_per_atom_in_ranges_from_the_fermi_level": {"−1.5 to 0 eV": 0.53, "−0.3 to 0 eV": 0.7, "0 to 0.3 eV": 0.4, "0 to 1.5 eV": 0.15}, "shares_at_the_fermi_level_percent": {"Ta 5d": 46, "W 5d": 26, "S 3p": 19, "Se 4p": 4, "the rest": 5}, "states_at_the_fermi_level_per_eV_per_atom_of_its_element": {"Ta 5d": 1.06, "W 5d": 1.19, "Se 4p": 0.2, "S 3p": 0.18}}, "ground_state": {"method": "r²SCAN+rVV10", "program": "our DFT code", "energy_above_hull_meV_per_atom": 21, "magnetic_order": "none"}, "notes_on_the_results": {"notes": ["Part of Ta 5d lies far down, among the s bands, which pull its lower mark down to −9.7 eV, and can pull its centre too, which comes out at −3.17 eV, so neither is given as a value.", "Part of W 5d lies far down, among the s bands, which pull its lower mark down to −8.5 eV, so that isn't given as a value.", "Within 1.5 eV of the Fermi level the density of states, per eV and atom and averaged over about 0.1 eV, is highest (1.05) at the lower end of that range. Within 1.5 eV of the Fermi level it is lowest (0.000) at the upper end of that range."]}, "run_times": {"this_property": ["Our DFT code, r²SCAN+rVV10 single point with density of states (9 atoms, 384 k-points, 2,156-point k-mesh for the density of states): 67 s on 16 vCPUs (AMD EPYC)."]}}